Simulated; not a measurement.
{"formula": "Ni2(SO4)3", "space_group": "R-3", "property": "altermagnetism and spin splitting", "method": {"name": "r²SCAN+U (U = 2.4 eV on Ni)", "program": "dft", "known_error": "Its classing of a given order agreed with a second analysis for all 137 antiferromagnets in our tests, so it is as sure as the calculated order and structure."}, "notes": ["The remaining notes are on the crystal's structure and ground state.", "In our tests on oxides of divalent Mn or Ni, the gap in r²SCAN with a U was mostly too narrow, by up to 1.8 eV.", "r²SCAN+U can choose the wrong magnetic order, or give one to a crystal that really has none."], "caution": "The crystal's structure or ground state is in some doubt; see the notes after the results.", "structure": {"cell": {"a": 8.071, "c": 22.181}, "sites": [["Ni", "6c", 0, 0, 0.1417], ["Ni", "6c", 0, 0, 0.3451], ["S", "18f", 0.0079, 0.2955, 0.2509], ["O", "18f", 0.0178, 0.2166, 0.193], ["O", "18f", 0.0457, 0.8293, 0.0849], ["O", "18f", 0.0884, 0.8588, 0.7022], ["O", "18f", 0.0987, 0.8708, 0.3981]], "relaxed_in": "r²SCAN+U (U = 2.4 eV on Ni)", "starting_structure": "a calculated one from the Materials Project"}, "values": {"is_altermagnet": false, "largest_spin_moment_within_a_sphere_μB": 1.78}, "ground_state": {"method": "r²SCAN+U", "program": "dft", "energy_above_hull_meV_per_atom": 79, "magnetic_order": "antiferromagnetic"}, "notes_on_the_results": {"notes": ["In the calculated order, spins are parallel out to 4.51 Å, and opposed in all of the Ni2–Ni2 pairs at 4.69 Å and in all of the Ni1–Ni1 pairs at 4.79 Å. An element's sites are numbered as they come in the structure. The real crystal's pattern can be another.", "It isn't an altermagnet, since an inversion takes one spin's atoms to the other's, which makes the two spins' bands the same at every k-point. None of the orders that were searched is one.", "The remaining notes are on the crystal's structure and ground state.", "Learned potentials relaxed some other structures of this formula and put them higher, and DFT didn't calculate them, so one may still be lower."]}}